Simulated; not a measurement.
{"formula": "Li2Pt(IO3)6", "space_group": "P3", "property": "point defect", "of": {"defect": "interstitial Pt"}, "method": {"name": "HSE06 supercell at one k-point, with the atoms held where r²SCAN left them after a search in PBEsol, and corrected for its size", "program": "VASP 6.6.1, with our DFT code for the band gap and the permittivities, and pydefect 0.10.1 for the correction"}, "notes": ["Charges from +4 to 0 were calculated, in a supercell of 81 atoms whose images lie 10.7 Å apart. There, at one mean-value k-point, away from Γ, VASP relaxed twelve defect structures with PBEsol, and then, with r²SCAN, the best at each charge that the defect held. A relaxation stops, often at its first step in the second functional, once it is predicted to gain under 4 meV more in the first or 8 meV in the second, and that gain is counted. One that runs out of steps may have up to 50 meV left. The size correction (after Kumagai and Oba) uses a static permittivity of 7.0 to 9.1 by axis.", "No charge more positive than +4 was calculated, though it may reach one, so a level may be missing. Each charge's spin was chosen at a k-point that splits degenerate levels, and in PBEsol unless another came close there, so a higher one may be the true one. Only its likeliest places were calculated, so a lower one may have been missed. Only the nearest neighbours are listed, so longer bonds may be left out.", "The remaining notes are on the crystal's structure and ground state.", "In our tests on compounds of Rh, Ir, Pd, Pt or Au with oxygen or a halogen, the gap in r²SCAN was typically 30 to 50% narrower than HSE06's, which may itself be too wide."], "caution": "Some of these results are doubtful; see the notes after them.", "values": {"host_band_gap_eV": 3.54, "stable_charges": [4, 3, 2, 1, 0], "further_charges_may_be_stable": true, "transition_levels": [{"charges": "+4/+3", "above_valence_band_eV": 0.72, "below_conduction_band_eV": 2.81}, {"charges": "+3/+2", "above_valence_band_eV": 0.93, "below_conduction_band_eV": 2.61}, {"charges": "+2/+1", "above_valence_band_eV": 2.07, "below_conduction_band_eV": 1.47}, {"charges": "+1/0", "above_valence_band_eV": 2.68, "below_conduction_band_eV": 0.85}]}, "structure": {"cell": {"a": 9.285, "c": 5.289}, "sites": [["Li", "1a", 0, 0, 0], ["Li", "1b", "1/3", "2/3", 0.4549], ["Pt", "1c", "2/3", "1/3", 0.553], ["I", "3d", 0.0072, 0.3612, 0.9132], ["I", "3d", 0.3048, 0.3024, 0.4236], ["O", "3d", 0.057, 0.2149, 0.7768], ["O", "3d", 0.1135, 0.5337, 0.6994], ["O", "3d", 0.1717, 0.7229, 0.2343], ["O", "3d", 0.2189, 0.1233, 0.2195], ["O", "3d", 0.463, 0.2088, 0.7655], ["O", "3d", 0.5294, 0.3875, 0.3231]], "relaxed_in": "r²SCAN", "starting_structure": "a guess, made by putting other elements into another crystal's structure, and relaxing or resizing it with learned potentials"}, "ground_state": {"method": "r²SCAN", "program": "our DFT code", "energy_above_hull_meV_per_atom": 0, "magnetic_order": "none"}, "notes_on_the_results": {"notes": ["VASP then ran HSE06 on five of the defect's structures and on the perfect cell, with the atoms held. Those are the states that were stable in r²SCAN or might become so, with any other spin that lay lowest in PBEsol but that neither of the two could hold, and the hybrid hasn't tested any other charge. The valence-band top is the perfect cell's highest level, moved by r²SCAN's step from its k-point to the true top, and the gap of 3.5 eV is HSE06's by our DFT code. These values leave out spin–orbit coupling, which narrows the ground state's gap by 0.04 eV.", "As the Fermi level rises through the gap, the defect's charge goes from +4 to +3, then +2, then +1, then 0. (+4/+3) lies 0.72 eV above the valence-band top and 2.81 eV below the conduction-band bottom. (+3/+2) lies 0.93 eV above the valence-band top and 2.61 eV below the conduction-band bottom. (+2/+1) lies 2.07 eV above the valence-band top and 1.47 eV below the conduction-band bottom. (+1/0) lies 2.68 eV above the valence-band top and 0.85 eV below the conduction-band bottom. No negative state was found to be stable in the gap.", "Counting from the valence-band top, the study from r²SCAN's energies, in the same gap, has (+4/+2) at 0.89 eV; (+2/+1) at 2.02 eV; (+1/0) at 2.57 eV.", "At a charge of +4, it has 6 O at 2.02 to 2.07 Å, and one Li atom has moved 1.1 Å away from it. At a charge of +3, with one unpaired electron and 67% of the atoms' spin on one Pt, it has 6 O at 2.04 to 2.27 Å, and one Li atom has moved 1.0 Å away from it. At a charge of +2, it has 5 O at 2.03 to 2.46 Å, and one Li atom has moved 0.9 Å away from it. At a charge of +1, with one unpaired electron and 68% of the atoms' spin on one Pt, it has 5 O at 2.12 to 2.47 Å, and one Li atom has moved 0.8 Å away from it. At a charge of 0, it has 4 O at 2.05 to 2.31 Å, and one I atom has moved 0.8 Å towards it.", "At a charge of 0, HSE06 leaves a force of 0.8 eV/Å, net of any in the perfect cell, on an atom, so that state might gain up to some tenths of an eV by relaxing.", "Where Pt has a partly filled d or f shell, its levels are less sure, since its structures and spins come from semilocal functionals, and a hybrid too can misplace such a shell. No run was made at a negative charge, since the search stops where PBEsol shows no level of the defect's own for more electrons, so such a state isn't ruled out.", "The charge +3 is stable by only 0.11 eV, which is within this method's error, so it may not be stable at all. In such a compound of Pt, HSE06's gap may be too wide as well as too narrow, and the levels' depths err with it."], "on_the_method": {"known_error": "This sort of defect wasn't checked systematically, but donors' levels deeper than 0.1 eV were 0.3 eV from measured ones on average, and anion vacancies' 0.5 eV."}}, "run_times": {"this_property": ["Our DFT code, r²SCAN single point (27 atoms, 36 k-points): 47 s on 4 vCPUs (Intel Xeon).", "Our DFT code, HSE06 single point with band energies (27 atoms, 36 k-points, bands at 4 k-points): 3.2 min on 16 vCPUs (AMD EPYC).", "Our DFT code, r²SCAN single point with band energies (27 atoms, 48 k-points, bands at 4 k-points): 47 s on 4 vCPUs (Intel Xeon).", "Our DFT code, r²SCAN DFPT Γ-point phonons, permittivity and Born charges with their ground state (27 atoms, 36 k-points, further k-points of its own for the field's response): 3.4 min on 16 vCPUs (Intel Xeon).", "pydefect, finite-size charge corrections, 18 runs: 2 s each on 4 vCPUs, summing to 36 s.", "Its runs, timed or not, include those on the perfect crystal, and the semilocal search for the defect's structures."]}}